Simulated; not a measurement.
{"formula": "CdS", "space_group": "R3m", "property": "electronic permittivity and Born charges", "method": {"name": "HSE06 perturbation theory, with the ions held, on the structure from r²SCAN+rVV10", "program": "dft", "known_error": "In our tests of HSE06 on 19 crystals without moments, the electronic permittivity was typically 2% from the measured one, and at worst 35% too low."}, "notes": ["Those differ slightly, which adds to the error of any difference between the runs, and can by itself fail a check.", "The indices and the reflectance, at normal incidence, hold well below the gap and above the vibrations, and the polarisability is by Clausius and Mossotti's relation. A single permittivity is a mean over directions, and the single index and the reflectance follow from the mean electronic permittivity. The principal indices are listed lowest first, and the birefringence is their spread.", "Tensors have x along a and y in the plane of a and b, and a Born tensor is that of the atom at its site's listed position, with a row for each direction of the field. An element's sites are numbered in the structure's order.", "The structure's stability wasn't tested in HSE06.", "The remaining notes are on the crystal's structure and ground state.", "The gap in r²SCAN+rVV10 is typically 20 to 30% too narrow, by our tests."], "caution": "Some of these results are doubtful; see the notes after them.", "values": {"electronic_permittivity": 5.11, "refractive_index": 2.26, "principal_refractive_indices": [2.258, 2.258, 2.268], "birefringence": 0.01, "reflectance_below_the_gap": 0.15, "electronic_polarisability_Å3_per_formula_unit": 6.91, "electronic_permittivity_tensor": [[5.1, 0, 0], [0, 5.1, 0], [0, 0, 5.14]], "born_charges_e": [{"site": "Cd1", "mean": 2.17}, {"site": "Cd2", "mean": 2.17, "tensor": [[2.15, 0, 0], [0, 2.15, 0], [0, 0, 2.22]]}, {"site": "Cd3", "mean": 2.15, "tensor": [[2.13, 0, 0], [0, 2.13, 0], [0, 0, 2.21]]}, {"site": "S1", "mean": -2.16, "tensor": [[-2.14, 0, 0], [0, -2.14, 0], [0, 0, -2.21]]}, {"site": "S2", "mean": -2.17, "tensor": [[-2.15, 0, 0], [0, -2.15, 0], [0, 0, -2.2]]}, {"site": "S3", "mean": -2.16, "tensor": [[-2.15, 0, 0], [0, -2.15, 0], [0, 0, -2.18]]}]}, "measured": ["Measured on CdS (wurtzite, P63mc): electronic permittivity 5.31.", "Measured on CdS (P63mc): electronic permittivity 5.26.", "Measured on CdS (P63mc): electronic permittivity 5.3.", "Measured on CdS (P63mc): refractive index 2.5 (visible spectrum).", "Measured on CdS (wurtzite, P63mc): refractive index 2.529.", "Measured on CdS (P63mc): size of the birefringence 0.018 (single crystal, at 650 nm)."], "structure": {"cell": {"a": 4.141, "c": 30.343}, "sites": [["Cd", "3a", 0, 0, 0], ["Cd", "3a", 0, 0, 0.2221], ["Cd", "3a", 0, 0, 0.4444], ["S", "3a", 0, 0, 0.0836], ["S", "3a", 0, 0, 0.3057], ["S", "3a", 0, 0, 0.528]], "relaxed_in": "r²SCAN+rVV10", "starting_structure": "a calculated one from the Alexandria database"}, "ground_state": {"method": "r²SCAN+rVV10", "program": "dft", "energy_above_hull_meV_per_atom": 0, "magnetic_order": "none"}, "notes_on_the_results": {"notes": ["The field's k-mesh was a little too coarse. So HSE06's response is corrected by two thirds of the change that r²SCAN shows from that mesh to a converged one, since HSE06's electronic permittivity changed by about that share in our tests. Uncorrected, the mean electronic permittivity is 5.02."]}, "run_times": {"this_property": ["HSE06 single point (6 atoms, 49 k-points): 11 s on 16 vCPUs (AMD EPYC).", "HSE06 DFPT permittivity and Born charges with their ground state (6 atoms, 49 k-points): 8.9 min on 16 vCPUs (AMD EPYC).", "r²SCAN DFPT permittivity and Born charges with their ground state (6 atoms, 49 k-points): 85 s on 4 vCPUs (AMD EPYC).", "r²SCAN DFPT permittivity and Born charges with their ground state (6 atoms, 98 k-points, 784-point k-mesh for the density and further k-points of its own for the field's response): 83 s on 4 vCPUs (AMD EPYC).", "Together these used 2.6 vCPU-hours."]}}